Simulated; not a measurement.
{"formula": "CeAgSb2", "space_group": "P4/nmm", "property": "magnetic moments under pressure", "method": {"name": "r²SCAN+rVV10, from cells of slightly less and more volume with the shape and atoms relaxed, at 0 K", "program": "dft", "known_error": "In our tests of r²SCAN on three strongly magnetic metals, the net moment's fall with pressure was within 12% of the measured one in two of them, but three times too small in YFe₂, and in 29 crystals whose d ln m/d ln V was 1 or more, another meta-GGA found no magnetic order in half, and typically differed by a factor of two in the rest."}, "notes": ["The values leave out spin–orbit coupling.", "The remaining notes are on the crystal's structure and ground state.", "r²SCAN leaves the 4f electron of trivalent Ce at the Fermi level, which can make an insulator a metal. A partly filled 4f shell has several states in r²SCAN, and a calculation can end in one that is up to 0.1 eV per atom above the lowest.", "r²SCAN+rVV10 can give a metal moments that are too large, or that the real one lacks, and can choose the wrong order."], "caution": "Some of these results are doubtful; see the notes after them.", "structure": {"origin_choice": 2, "cell": {"a": 4.359, "c": 10.762}, "sites": [["Ce", "2c", 0.25, 0.25, 0.2634], ["Ag", "2a", 0.75, 0.25, 0], ["Sb", "2b", 0.75, 0.25, 0.5], ["Sb", "2c", 0.25, 0.25, 0.8263]], "relaxed_in": "r²SCAN+rVV10", "starting_structure": "a measured one from the Crystallography Open Database"}, "values": {"log_moment_slope_with_log_volume": 1.02, "hydrostatic_bulk_modulus_GPa": 65.1}, "ground_state": {"method": "r²SCAN+rVV10", "program": "dft", "energy_above_hull_meV_per_atom": 0, "magnetic_order": "antiferromagnetic", "kind_of_order_is_decided_in_this_method": false}, "notes_on_the_results": {"notes": ["With 2% less and more volume (steps of 0.02 in ln V), and the shape and atoms relaxed, in the same magnetic order, the pressure changes by +1.36 and −1.24 GPa, which is a bulk modulus of 65.1 GPa. Each 1% of volume changes a by 0.24% and c by 0.52%.", "The integral of the spin density's size, which is 0.25 μB per atom, changes by −2.05% when squeezed and by +2.02% when stretched, so d ln m/d ln V is 1.02.", "Its elastic constants didn't settle whether the structure is mechanically stable, and these results are for it with its symmetry kept.", "The remaining notes are on the crystal's structure and ground state.", "The magnetic order is undecided, since the states that were compared may fill their orbitals differently."]}, "run_times": {"this_property": ["r²SCAN+rVV10 relaxation in a fixed cell, 6 runs (16 atoms, 216 k-points, spin-polarised): from 2.8 min (1 step) to 4.9 min (2 steps) on 16 vCPUs (AMD EPYC), summing to 26 min."]}}